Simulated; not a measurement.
{"molecule": "AlCl(OEt)", "what": "The cross section and rate for the ionisation of chloro(ethoxo)aluminium by electrons, with its polarisability, in the gas", "formula": "C2H5AlClO", "ligands": {"OEt": "ethoxo"}, "about": "Each species is calculated as one molecule in vacuum, in its lowest form found. Molecules are chosen to fill series, and some have never been made.", "series": ["The ions of MCl(OEt), in the gas", "The ions of Al(OEt)X, in the gas", "The ions of AlClX, in the gas", "The ions of AlClₙ(OEt), in the gas", "The ions of AlCl₂₋ₙ(OEt)ₙ, in the gas"], "method": {"structure": "The lowest form found of the neutral, a doublet, from starts that the learned potential OrbMol-v2 proposed. It was relaxed in ωB97X-D3(BJ), in PySCF.", "cross_section": "The binary-encounter-Bethe (BEB) model of Kim and Rudd (Phys. Rev. A 50, 3954), a formula with no fitted constant, on the binding and kinetic energies of Hartree–Fock orbitals from PySCF 2.15.1. Those are in def2-TZVP. The level with the largest share (95%) of the orbital that ωB97X-D3(BJ)'s ion lacks is moved to ωB97M-V's vertical ionisation energy, as is any that lies above that, and the others keep Hartree–Fock's energies, which are often too deep. The rates depend strongly on those levels, so they're rougher than the peak. It's the total over all the ions that a collision gives, but leaves out excitation followed by autoionisation. Orbitals of like energies are listed together. Atoms beyond Ne have that basis uncontracted, and SBKJC core potentials, after Huo and Kim (Chem. Phys. Lett. 319, 576). Ionisation from those cores is left out.", "on_G₀W₀'s_levels": "The same sum, on ωB97X-D3(BJ)'s orbitals in that basis, with their binding energies from PySCF's G₀W₀ (density-fitted, by analytic continuation), and with no level moved. Each estimates a band of the photoelectron spectrum, without spin–orbit coupling, though beyond about 20 eV a real band often breaks up into satellites. Levels that DFT puts deeper than 40 eV only keep DFT's energies, and are marked so. A level's make-up is Löwdin's, in the free atoms' orbitals. Each spin has levels of its own, which only roughly stand for the ion's multiplets.", "dipole_and_polarisability": "ωB97M-V without its VV10 term, in PySCF, with all electrons in x2c-TZVPPall and diffuse functions. The polarisability is the electronic part alone, from the dipole in small static fields."}, "checks_against_measurements": ["On 13 measured peak cross sections of main-group molecules (etchants, CO2 and halides of Si, Ga, Ge and Sn), BEB on Hartree–Fock's levels is off by a mean of 1.54 Å² (20.6%), and it misses the limits that were set beforehand (20% in values, 50% in their differences, and 85% of those with the right sign). Its mean signed error is -9.8%, and its largest is 3.71 Å². Its differences between related molecules are 38% off, and 10 of the 11 that are clearly not zero have the right sign. On those 13, BEB on G₀W₀'s levels is off by 22.7%, and misses the limits too. On 7 more (alcohols, oxides of nitrogen and C2H2), which are too few to judge, the two are off by 12.5% and 20.6%, or 16.1% and 19.5% with a rough value for SiMe4.", "The rates, and the cross sections away from the peak, aren't checked.", "On 240 measured photoelectron bands up to 20 eV, of 50 small closed-shell molecules with no metal (matched in order), G₀W₀ is off by a mean of 0.24 eV (1.6%) and at most 1.0 eV, which passes the limit of 3% that was set beforehand. On 58 measured first bands of closed shells, many with heavy atoms, G₀W₀ is off by a mean of 0.15 eV (1.3%) and at most 0.5 eV, which passes the limit of 3% that was set beforehand. Radicals' aren't checked.", "On 16 measured polarisabilities (of hydrides, halides, three metallocenes and OsO4), ωB97M-V is off by a mean of 0.31 Å³ (3.6%), which passes the limit of 6% that was set beforehand, as do its trends. It had no case like this one, so this counts as unchecked."], "vertical_ionisation_energy_eV": {"ωB97M-V": 8.41, "PBE0-D3(BJ)": 8.61, "r²SCAN-D4": 8.61, "B2GP-PLYP-D3(BJ)": 8.51, "CCSD(T)": 8.5}, "Hartree–Fock_orbitals_[binding_eV,kinetic_eV,electrons]": [[9.2, 14.2, 1, "moved to the ionisation energy"], [12.1, 48.0, 2], [12.2, 43.1, 2], [12.7, 24.6, 4], [14.1, 25.3, 1], [14.4, 32.0, 3], [14.9, 31.2, 1], [15.1, 27.0, 1], [16.0, 39.5, 2], [17.3, 35.7, 2], [18.1, 35.0, 2], [22.9, 38.9, 2], [27.5, 39.5, 2], [29.2, 14.3, 2], [36.1, 69.0, 2], [306.1, 436.0, 4], [558.9, 794.4, 2]], "BEB_cross_section_Å²": {"10 eV": 0.251, "12 eV": 0.545, "15 eV": 1.75, "20 eV": 4.58, "30 eV": 8.59, "50 eV": 11.9, "70 eV": 12.6, "100 eV": 12.2, "200 eV": 9.61, "500 eV": 5.61, "1000 eV": 3.39}, "its_peak": {"eV": 73, "Å²": 12.6}, "BEB_rate_coefficient_for_Maxwellian_electrons_m³_per_s": {"kT = 2 eV": {"value": 3.7e-16, "with_the_methods'_highest_and_lowest_ionisation_energies": [3.3e-16, 3.7e-16]}, "kT = 3 eV": {"value": 2.7e-15, "with_the_methods'_highest_and_lowest_ionisation_energies": [2.5e-15, 2.7e-15]}, "kT = 5 eV": {"value": 1.7e-14, "with_the_methods'_highest_and_lowest_ionisation_energies": [1.6e-14, 1.7e-14]}, "kT = 10 eV": {"value": 8.7e-14, "with_the_methods'_highest_and_lowest_ionisation_energies": [8.6e-14, 8.7e-14]}}, "on_G₀W₀'s_levels": {"G₀W₀_levels_[binding_eV,kinetic_eV,electrons,make-up]": [[8.9, 15.6, 1, "46% Al 3s, 31% Al 3p"], [11.0, 51.4, 3, "60% O 2p"], [11.2, 49.3, 1, "55% O 2p"], [12.1, 23.0, 4, "88% Cl 3p"], [13.6, 31.8, 4, "41% C 2p, 30% H 1s"], [14.1, 26.8, 2, "48% Cl 3p, 20% C 2p"], [14.8, 37.1, 2, "50% C 2p, 26% O 2p"], [16.1, 34.3, 2, "49% C 2p, 24% O 2p"], [16.7, 34.9, 2, "41% C 2p, 31% O 2p"], [20.6, 40.2, 2, "31% C 2s, 30% H 1s"], [24.2, 41.1, 2, "51% C 2s, 26% H 1s"], [24.8, 14.4, 2, "86% Cl 3s"], [30.7, 68.9, 2, "64% O 2s"], [280.1, 435.5, 4, "99% C 1s", "DFT's"], [522.6, 793.8, 2, "100% O 1s", "DFT's"]], "BEB_cross_section_Å²": {"10 eV": 0.15, "12 eV": 0.555, "15 eV": 2.16, "20 eV": 5.42, "30 eV": 9.86, "50 eV": 13.3, "70 eV": 14.0, "100 eV": 13.5, "200 eV": 10.5, "500 eV": 6.12, "1000 eV": 3.69}, "its_peak": {"eV": 71, "Å²": 14.0}, "BEB_rate_coefficient_for_Maxwellian_electrons_m³_per_s": {"kT = 2 eV": 3.7e-16, "kT = 3 eV": 3e-15, "kT = 5 eV": 1.9e-14, "kT = 10 eV": 1e-13}, "agreement": "Its first level, at 8.86 eV, is 5% above ωB97M-V's vertical ionisation energy. Its peak is 11% above that on Hartree–Fock's levels, and its rate at kT = 3 eV is 12% above theirs."}, "in_ωB97M-V": {"dipole_moment_D": 1.02, "mean_polarisability_Å³": 11.2}, "atoms_in_ωB97X-D3(BJ)_Å": "Al 0.000 0.000 0.000; Cl 0.935 1.353 1.331; C 0.637 2.231 -2.674; C 1.297 0.898 -2.370; O 0.431 0.055 -1.626; H 1.294 2.854 -3.288; H 0.421 2.772 -1.748; H -0.300 2.076 -3.215; H 1.548 0.376 -3.298; H 2.229 1.060 -1.816", "run_times": ["ωB97X-D3(BJ) relaxations of a neutral species, with its vibrations, and its single points in four functionals and with spin–orbit coupling, and its ions at that structure, its Hartree–Fock orbitals and its dipole in small fields, in PySCF (10 atoms): 734 s on 4 vCPUs (AMD EPYC).", "ωB97X-D3(BJ) single points of a neutral and its cation, with the neutral's Hartree–Fock orbitals and G0W0 levels, in PySCF (10 atoms): 135 s on 4 vCPUs (Intel Xeon)."]}